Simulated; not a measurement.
{"formula": "Sr2La2CoFeO8", "space_group": "Pm", "property": "electric field gradients and quadrupole couplings", "method": {"name": "r²SCAN+U (U = 2.3 eV on Co and 2.5 eV on Fe)", "program": "dft", "known_error": "In our tests on 74 crystals, none a known magnet or with a U, 83 quadrupole couplings lay typically 10% from the measured ones, but small ones can be far off, and in four salts with nearly degenerate d orbitals Fe's Mössbauer splittings were mostly 1.6 to 3 times too large."}, "notes": ["The gradients are for atoms at rest. Vzz is the tensor's principal value of largest size. A coupling is the size of eQVzz/h, for the isotope's tabulated quadrupole moment Q (Stone, IAEA, INDC(NDS)-0833, 2021). A site's number counts its element's sites in the structure's order.", "The gradients are those of the magnetic state, whose order, uneven filling of the orbitals or slight distortion can give a site a gradient or an asymmetry that the structure's symmetry forbids. Where it makes a site's atoms differ, the largest is given. An NQR line leaves out the hyperfine field of that order, which would split it.", "The remaining notes are on the crystal's structure and ground state.", "In our tests on oxides, the gap in r²SCAN with a U missed measured ones by 0.5 eV on average, and was about as often too wide as too narrow.", "r²SCAN+U can choose the wrong magnetic order, or give one to a crystal that really has none.", "With a U, an order of the d orbitals can distort a crystal far more than it really does."], "caution": "Some of these results are doubtful; see the notes after them.", "values": {"sites": {"Sr1": {"Vzz_1e21_V_per_m2": -5.61, "asymmetry": 0.1, "isotope": "87Sr", "quadrupole_coupling_size_MHz": 41.4, "highest_NQR_line_MHz": 6.89}, "Sr2": {"Vzz_1e21_V_per_m2": -2.99, "asymmetry": 0.82, "isotope": "87Sr", "quadrupole_coupling_size_MHz": 22.1, "highest_NQR_line_MHz": 3.47}, "La1": {"Vzz_1e21_V_per_m2": -13.7, "asymmetry": 0.3, "isotope": "139La", "quadrupole_coupling_size_MHz": 68.3, "highest_NQR_line_MHz": 14.5}, "La2": {"Vzz_1e21_V_per_m2": -12.1, "asymmetry": 0.02, "isotope": "139La", "quadrupole_coupling_size_MHz": 60.4, "highest_NQR_line_MHz": 12.9}, "Co": {"Vzz_1e21_V_per_m2": 11.4, "asymmetry": 0.44, "Vzz_axis": "at 53° to its shortest bond (to O)", "isotope": "59Co", "quadrupole_coupling_size_MHz": 115, "highest_NQR_line_MHz": 24.3}, "Fe": {"Vzz_1e21_V_per_m2": 4.61, "asymmetry": 0.05}, "O1": {"Vzz_1e21_V_per_m2": -0.96, "asymmetry": 0.48, "isotope": "17O", "quadrupole_coupling_size_MHz": 0.596, "highest_NQR_line_MHz": 0.172}, "O2": {"Vzz_1e21_V_per_m2": 1.31, "asymmetry": 0.8, "isotope": "17O", "quadrupole_coupling_size_MHz": 0.812, "highest_NQR_line_MHz": 0.222}, "O3": {"Vzz_1e21_V_per_m2": 2.34, "asymmetry": 0.93, "isotope": "17O", "quadrupole_coupling_size_MHz": 1.45, "highest_NQR_line_MHz": 0.387}, "O4": {"Vzz_1e21_V_per_m2": 1.07, "asymmetry": 0.99, "isotope": "17O", "quadrupole_coupling_size_MHz": 0.662, "highest_NQR_line_MHz": 0.175}, "O5": {"Vzz_1e21_V_per_m2": 8.0, "asymmetry": 0.49, "isotope": "17O", "quadrupole_coupling_size_MHz": 4.95, "highest_NQR_line_MHz": 1.42}, "O6": {"Vzz_1e21_V_per_m2": 7.84, "asymmetry": 0.3, "isotope": "17O", "quadrupole_coupling_size_MHz": 4.85, "highest_NQR_line_MHz": 1.43}}}, "structure": {"cell": {"a": 5.401, "b": 5.386, "c": 6.97, "beta": 112.72}, "sites": [["Sr", "1a", 0, 0, 0], ["Sr", "1b", 0.209, 0.5, 0.4233], ["La", "1a", 0.6993, 0, 0.4293], ["La", "1b", 0.4928, 0.5, 0.9924], ["Co", "1a", 0.35, 0, 0.7044], ["Fe", "1b", 0.8587, 0.5, 0.72], ["O", "1a", 0.2093, 0, 0.3756], ["O", "1a", 0.5338, 0, 0.0697], ["O", "1b", 0.0218, 0.5, 0.0341], ["O", "1b", 0.6791, 0.5, 0.3655], ["O", "2c", 0.1052, 0.2474, 0.7089], ["O", "2c", 0.6023, 0.25, 0.7163]], "relaxed_in": "r²SCAN+U (U = 2.3 eV on Co and 2.5 eV on Fe)", "starting_structure": "a calculated one from the Materials Project"}, "ground_state": {"method": "r²SCAN+U", "program": "dft", "energy_above_hull_meV_per_atom": 20, "magnetic_order": "antiferromagnetic"}, "notes_on_the_results": {"notes": ["By Löwdin's projections, Co's d orbitals hold 7.12 electrons, and dxy + dx²−y² − (dxz + dyz)/2 − dz² is +0.42, with z along the axis of Vzz. These counts move charge from anions to cations, so they compare only between sites with like neighbours, and to about 0.03 electron. A positive imbalance makes Vzz more positive, but uneven p orbitals, which aren't counted, often outweigh it.", "Where the asymmetry is near 1, Vzz's sign and axis say little.", "The remaining notes are on the crystal's structure and ground state.", "The crystal's relaxation began in space group Amm2 with 14 atoms in the primitive cell, and didn't keep that symmetry.", "Another structure of this formula, one from the Materials Project in space group Amm2, lies 19 meV per atom below the crystal.", "The electrons with a U may settle in several states, and this is the lowest that a search found in this cell."]}, "run_times": {"this_property": ["r²SCAN+U single point with electric field gradients (28 atoms, 120 k-points, spin-polarised): 1.8 min on 16 vCPUs (AMD EPYC).", "r²SCAN+U single point (28 atoms, 120 k-points, spin-polarised): 2.1 min on 16 vCPUs (AMD EPYC).", "Together these used 61 vCPU-minutes."]}}